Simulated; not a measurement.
{"material": "amorphous SiO₂/largely crystalline HfO₂ with an oxide layer of 50% Be and 50% In", "family": "dipole layers between amorphous silica and largely crystalline hafnia", "design": {"dopant": "Be", "codopant": "In", "share": 50}, "added_cations_1e14_per_cm2": {"Be": 3.63, "In": 3.63}, "method": "Learned potentials made this structure. NEP89 quenched the two films, and PET-MAD relaxed them, and then, with every mass set to 25 u, melted the middle of the stack at 5000 K, held it at 3200 K for 4.5 ps, cooled it to 1400 K in 9 ps and then to 100 K, and relaxed it. r²SCAN at 500 eV (PAW, Γ point, dipole correction) then relaxed it for up to 12 steps, towards 0.12 eV/Å. Atoms tagged 0 stayed where the potentials put them, and those tagged 2 moved as one body. The undoped stacks' and crystalline oxides' values were calculated beforehand in the DFT code, with the same PAW files. A threshold shift is the vacuum step of a blank, which is the same stack with a layer of HfO₂, less this stack's.", "check_against_measurements": "This method missed its check: for six elements, differences between mean shifts were 0.32 V off, where 0.25 was allowed and predicting no change gives 0.44. That supports a large change's direction, and not its size. The other quantities are unchecked. No measured shift was compared for Be. No measured shift was compared for In.", "limits": "There is no silicon channel, gate metal or fixed charge, and the layer was put at the interface by hand. The potentials have no explicit long-range electrostatics. PET-MAD's energies favour large dipoles more than r²SCAN's do, so it probably exaggerates differences between layers. The slab's free faces can set its gap. The melt's height is fixed by an assumed volume for each oxide, which the added thickness mostly repeats.", "note": "This is one small glass. Its step scatters from glass to glass by 0.6 to 1.2 V, depending on the layer, so only the mean of many is a prediction. A state's shares are as the DFT code divides it among the atoms, and another division would give other shares.", "zero_of_the_shifts": "The blank only adds HfO₂ to HfO₂, which should shift nothing, yet its vacuum step lies 0.26 ± 0.05 V from that of the stack with no layer, for an unknown cause. So the zero of these shifts is unsure by about that much, and those from the blank were mostly more negative than the measured ones. This layer's mean shift is negative from the blank and positive from the stack with no layer, so the calculation doesn't show which way it moves a threshold.", "threshold_shift_of_all_cells_V": {"mean": -0.078, "standard_error": 0.077, "cells": 125, "mean_from_the_stack_with_no_layer": 0.182}, "r2SCAN": {"vacuum_step_hafnia_less_silica_eV": -1.298, "slab_gap_eV": 3.304, "highest_filled_state_shares": {"O": 0.94, "Si": 0.01, "Hf": 0.04, "Be": 0.0, "In": 0.0}, "lowest_empty_state_shares": {"O": 0.52, "Si": 0.05, "Hf": 0.02, "Be": 0.03, "In": 0.38}, "threshold_shift_V": -0.527, "largest_force_left_eV_per_angstrom": 0.052, "dopants": {"Be": {"effective_coordination_number": 2.82, "oxygen_bond_angstrom": 1.525, "share_of_its_oxygens_on_Si": 0.83, "share_of_its_oxygens_on_Hf": 0.17}, "In": {"effective_coordination_number": 4.64, "oxygen_bond_angstrom": 2.123, "share_of_its_oxygens_on_Si": 0.61, "share_of_its_oxygens_on_Hf": 0.5}}, "Si_O_Si_bridges": 37, "oxygens_on_one_Si": 22, "O_O_bonds": 0}, "structure_from_the_learned_potentials": {"cell_angstrom": [10.5, 10.5, 28.0], "elements": "O Si O O O O O O Si Si O O O Si O O O Si O O Si O O O Si Si O Si Si Si Si O O O O O O Si Si O Si O Si O O O O O Si Si O O O Si O O O Si O O Si O Si O O Si Si O O O O O Hf O O O Hf O O O O O O O O O Hf O Hf O O O O O O O Hf O O O O O Hf O Hf O O O Hf O Hf Hf Hf O O O Hf O Hf Hf O O O Hf Hf O Hf O Hf O O Hf O O O Hf O Hf Hf Hf O Hf O O O O O O O O Be In O O Be Be In In O Be O In", "tags": "110000110001111101010001101100011000100010010101110001001001010101101000212111222211222212122122111221111212222212121111211221222122111112122111111111111111111111", "positions_angstrom": [[8.723, 4.666, 12.559], [0.513, 1.413, 9.258], [7.84, 9.416, 5.593], [8.157, 5.403, 7.382], [1.144, 0.239, 5.84], [3.814, 4.537, 5.58], [3.397, 0.005, 12.69], [6.401, 1.092, 9.865], [5.002, 1.686, 6.115], [2.759, 5.348, 6.543], [5.724, 2.92, 5.37], [5.829, 2.19, 15.499], [4.07, 0.134, 9.072], [6.166, 0.713, 14.842], [8.45, 7.134, 11.532], [4.432, 8.05, 13.346], [7.448, 3.324, 8.891], [9.206, 5.721, 11.31], [1.737, 1.59, 7.962], [3.788, 4.388, 17.137], [8.158, 5.497, 5.755], [0.932, 2.723, 5.642], [3.029, 6.828, 5.962], [8.992, 5.065, 9.84], [9.326, 8.529, 11.668], [9.995, 9.21, 8.645], [9.977, 8.661, 10.152], [7.861, 4.643, 14.134], [6.322, 9.556, 6.159], [4.019, 7.942, 6.577], [8.679, 4.283, 8.433], [5.072, 5.516, 9.962], [0.292, 5.766, 11.51], [1.177, 5.092, 6.442], [6.14, 9.698, 7.777], [0.122, 8.522, 5.597], [8.178, 1.966, 11.39], [4.744, 5.787, 8.439], [5.435, 4.437, 5.824], [9.903, 0.354, 8.695], [3.722, 6.571, 13.407], [5.652, 0.36, 5.499], [0.051, 3.935, 6.22], [3.599, 3.315, 10.893], [9.838, 3.474, 7.614], [6.118, 3.54, 11.177], [8.956, 8.503, 7.633], [1.704, 0.696, 10.163], [0.051, 0.57, 15.895], [7.049, 2.54, 10.304], [4.578, 7.365, 8.014], [5.369, 8.294, 5.745], [9.338, 4.465, 5.266], [3.83, 9.498, 13.864], [8.583, 6.984, 5.355], [2.973, 9.179, 6.486], [10.497, 2.664, 10.042], [1.333, 9.26, 6.444], [5.412, 1.902, 7.661], [8.356, 3.219, 14.763], [9.041, 8.372, 6.011], [2.55, 9.155, 14.869], [1.845, 1.586, 6.342], [8.567, 9.843, 12.051], [5.596, 4.886, 7.386], [4.731, 4.431, 11.153], [5.539, 0.539, 8.607], [3.397, 1.702, 5.933], [0.018, 8.111, 12.766], [3.217, 5.222, 8.126], [0.969, 8.95, 8.0], [6.674, 5.241, 5.125], [6.503, 7.758, 22.448], [9.008, 4.146, 17.332], [10.459, 6.02, 22.822], [1.256, 5.787, 18.285], [8.022, 9.366, 17.325], [9.414, 2.434, 19.323], [2.401, 9.516, 22.869], [5.206, 9.507, 22.818], [2.72, 4.26, 21.045], [0.0, 4.271, 20.858], [4.099, 9.437, 19.228], [9.363, 6.052, 19.202], [2.402, 6.01, 22.863], [7.975, 0.761, 21.057], [6.501, 0.759, 22.445], [7.647, 9.512, 22.875], [10.412, 4.224, 18.762], [0.006, 0.762, 20.861], [3.921, 7.758, 17.251], [10.451, 2.523, 22.812], [2.725, 0.761, 21.054], [9.399, 1.011, 17.046], [5.256, 7.752, 20.86], [7.978, 7.765, 21.064], [2.789, 9.49, 17.609], [4.145, 6.009, 19.206], [6.303, 4.64, 13.81], [5.249, 4.257, 20.852], [2.395, 2.515, 22.864], [1.408, 8.072, 16.998], [5.346, 0.825, 18.791], [9.325, 9.565, 19.021], [2.624, 6.192, 16.788], [0.008, 7.777, 20.869], [6.795, 0.814, 13.398], [7.972, 4.267, 21.052], [3.84, 6.01, 21.335], [7.642, 2.512, 22.863], [9.09, 6.015, 21.348], [1.252, 4.264, 22.442], [0.895, 8.048, 14.797], [5.255, 0.754, 20.857], [1.229, 2.659, 18.387], [5.204, 6.003, 22.814], [5.416, 7.68, 18.676], [3.964, 0.675, 17.328], [0.169, 7.719, 18.663], [7.969, 5.999, 17.159], [5.2, 2.51, 22.811], [4.249, 5.435, 12.356], [0.354, 1.732, 14.883], [1.258, 7.765, 22.452], [1.252, 0.764, 22.446], [6.614, 5.948, 18.786], [3.841, 9.511, 21.34], [7.647, 6.008, 22.873], [9.085, 2.516, 21.338], [6.772, 7.78, 17.056], [10.457, 9.523, 22.833], [3.836, 2.511, 21.334], [4.135, 2.571, 19.209], [7.224, 0.292, 16.051], [2.869, 2.85, 15.073], [7.686, 2.638, 16.599], [6.47, 4.4, 16.784], [6.498, 4.26, 22.44], [0.147, 0.842, 18.779], [9.094, 9.516, 21.352], [2.726, 7.763, 21.057], [5.295, 4.338, 18.635], [1.374, 9.546, 19.057], [9.273, 7.679, 17.208], [6.59, 9.681, 18.689], [8.294, 5.852, 15.131], [3.828, 5.924, 14.915], [10.127, 9.604, 15.372], [1.34, 0.468, 16.943], [2.163, 6.973, 13.129], [7.761, 0.593, 12.292], [9.943, 2.919, 12.043], [6.586, 2.32, 18.335], [4.916, 10.189, 14.847], [0.932, 6.864, 12.283], [2.712, 0.616, 8.995], [4.835, 4.046, 15.125], [2.842, 2.425, 17.131], [1.309, 2.703, 12.796], [1.55, 2.508, 14.34], [1.187, 6.214, 15.43], [2.809, 1.679, 11.773]]}, "structure_after_r2SCAN": {"cell_angstrom": [10.5, 10.5, 28.0], "elements": "O Si O O O O O O Si Si O O O Si O O O Si O O Si O O O Si Si O Si Si Si Si O O O O O O Si Si O Si O Si O O O O O Si Si O O O Si O O O Si O O Si O Si O O Si Si O O O O O Hf O O O Hf O O O O O O O O O Hf O Hf O O O O O O O Hf O O O O O Hf O Hf O O O Hf O Hf Hf Hf O O O Hf O Hf Hf O O O Hf Hf O Hf O Hf O O Hf O O O Hf O Hf Hf Hf O Hf O O O O O O O O Be In O O Be Be In In O Be O In", "tags": "110000110001111101010001101100011000100010010101110001001001010101101000212111222211222212122122111221111212222212121111211221222122111112122111111111111111111111", "positions_angstrom": [[9.084, 4.613, 12.285], [0.518, 1.406, 9.26], [7.84, 9.416, 5.593], [8.157, 5.403, 7.382], [1.144, 0.239, 5.84], [3.814, 4.537, 5.58], [3.502, -0.128, 12.484], [6.477, 1.029, 9.82], [5.002, 1.686, 6.115], [2.759, 5.348, 6.543], [5.724, 2.92, 5.37], [6.106, 2.07, 15.131], [4.072, 0.166, 9.099], [6.333, 0.565, 14.47], [8.644, 7.086, 11.561], [4.563, 7.905, 12.984], [7.448, 3.324, 8.891], [9.48, 5.753, 11.129], [1.737, 1.59, 7.962], [4.249, 4.188, 16.694], [8.158, 5.497, 5.755], [0.932, 2.723, 5.642], [3.029, 6.828, 5.962], [9.075, 5.147, 9.712], [9.502, 8.486, 11.678], [9.995, 9.21, 8.645], [10.035, 8.647, 10.13], [8.221, 4.585, 13.763], [6.322, 9.556, 6.159], [4.019, 7.942, 6.577], [8.679, 4.283, 8.433], [5.153, 5.488, 9.935], [0.555, 5.938, 11.14], [1.177, 5.092, 6.442], [6.14, 9.698, 7.777], [0.122, 8.522, 5.597], [8.308, 1.865, 11.274], [4.744, 5.787, 8.439], [5.435, 4.437, 5.824], [9.903, 0.354, 8.695], [3.894, 6.431, 13.218], [5.652, 0.36, 5.499], [0.051, 3.935, 6.22], [3.763, 3.163, 10.566], [9.838, 3.474, 7.614], [6.212, 3.436, 11.166], [8.956, 8.503, 7.633], [1.689, 0.609, 10.117], [0.377, 0.432, 15.426], [7.139, 2.462, 10.271], [4.578, 7.365, 8.014], [5.369, 8.294, 5.745], [9.338, 4.465, 5.266], [3.988, 9.331, 13.599], [8.583, 6.984, 5.355], [2.973, 9.179, 6.486], [10.529, 2.658, 10.049], [1.333, 9.26, 6.444], [5.412, 1.902, 7.661], [8.715, 3.067, 14.222], [9.041, 8.372, 6.011], [2.759, 8.94, 14.65], [1.845, 1.586, 6.342], [8.796, 9.818, 12.116], [5.596, 4.886, 7.386], [4.828, 4.284, 10.997], [5.542, 0.535, 8.599], [3.397, 1.702, 5.933], [0.264, 8.065, 12.678], [3.217, 5.222, 8.126], [0.969, 8.95, 8.0], [6.674, 5.241, 5.125], [6.896, 7.628, 21.93], [9.459, 3.965, 16.817], [10.852, 5.889, 22.303], [1.685, 5.685, 18.069], [8.526, 9.194, 16.686], [9.822, 2.311, 18.823], [2.794, 9.385, 22.35], [5.598, 9.377, 22.299], [3.112, 4.13, 20.526], [0.393, 4.141, 20.34], [4.532, 9.334, 18.728], [9.702, 5.917, 18.66], [2.794, 5.88, 22.344], [8.368, 0.631, 20.539], [6.894, 0.628, 21.926], [8.04, 9.382, 22.356], [10.843, 4.081, 18.259], [0.399, 0.632, 20.343], [4.402, 7.697, 16.783], [10.844, 2.393, 22.294], [3.118, 0.63, 20.535], [9.762, 0.998, 16.546], [5.649, 7.622, 20.341], [8.371, 7.635, 20.545], [3.201, 9.386, 17.1], [4.497, 5.883, 18.621], [6.66, 4.672, 13.514], [5.642, 4.127, 20.333], [2.788, 2.384, 22.345], [1.876, 7.872, 16.691], [5.781, 0.664, 18.291], [9.731, 9.402, 18.428], [3.157, 6.027, 16.621], [0.401, 7.646, 20.35], [6.7, 0.693, 12.944], [8.365, 4.136, 20.533], [4.232, 5.879, 20.816], [8.035, 2.382, 22.345], [9.483, 5.885, 20.829], [1.644, 4.134, 21.923], [1.107, 7.672, 14.713], [5.647, 0.624, 20.338], [1.636, 2.532, 17.893], [5.597, 5.873, 22.295], [5.888, 7.617, 18.156], [4.37, 0.557, 16.857], [0.575, 7.572, 18.219], [8.42, 5.825, 16.767], [5.593, 2.38, 22.292], [4.324, 5.15, 12.29], [0.663, 1.483, 14.282], [1.65, 7.635, 21.933], [1.645, 0.634, 21.928], [6.997, 5.842, 18.34], [4.234, 9.381, 20.822], [8.04, 5.878, 22.354], [9.478, 2.385, 20.82], [7.289, 7.616, 16.563], [10.85, 9.393, 22.314], [4.229, 2.381, 20.815], [4.553, 2.429, 18.71], [7.566, 0.171, 15.519], [3.212, 2.708, 14.634], [8.071, 2.48, 16.136], [6.937, 4.265, 16.352], [6.89, 4.129, 21.921], [0.536, 0.721, 18.272], [9.487, 9.385, 20.834], [3.119, 7.633, 20.538], [5.751, 4.182, 18.154], [1.796, 9.49, 18.575], [9.828, 7.457, 16.598], [7.023, 9.555, 18.081], [8.781, 5.73, 14.744], [4.193, 5.866, 14.712], [10.319, 9.443, 15.151], [1.692, 0.362, 16.427], [2.308, 6.77, 13.037], [7.869, 0.505, 12.052], [10.077, 2.688, 12.137], [7.022, 2.19, 17.881], [5.127, 9.977, 14.576], [1.167, 6.908, 12.064], [2.683, 0.557, 8.942], [5.141, 3.927, 14.642], [3.272, 2.289, 16.681], [1.596, 2.806, 12.482], [1.868, 2.434, 13.946], [1.591, 5.882, 15.349], [3.002, 1.569, 11.551]]}, "run_times": ["melt and quench of 2 cells with the learned potential PET-MAD, 64 runs (162 atoms): 2,107 to 5,176 s each on 4 vCPUs (AMD EPYC, Intel Xeon).", "r²SCAN relaxation, 128 runs (162 atoms): 114 to 849 s each on 16 vCPUs (AMD EPYC, Intel Xeon).", "HSE06 single point, 4 runs (162 atoms): 663 to 802 s each on 16 vCPUs (Intel Xeon)."]}